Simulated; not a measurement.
{"formula": "K3CdNp2O9", "space_group": "P-3m1", "property": "band gap", "method": {"name": "HSE06, without phonons or spin–orbit coupling", "program": "dft", "known_error": "We have no test on such magnets, and in our tests on four magnetic dioxides of actinides HSE06 missed the measured gap by 0.3 eV on average."}, "notes": ["HSE06 with spin–orbit coupling isn't set up here for magnets.", "Spin–orbit coupling, which is left out, splits a partly filled f shell, and may change this gap markedly.", "The remaining notes are on the crystal's structure and ground state.", "A partly filled 5f shell has several states in r²SCAN, and a calculation can end in one that is up to 0.1 eV per atom above the lowest, with another gap and another ranking of the magnetic orders.", "The ground state's moments on neptunium are the spins alone, without the orbital moments that spin–orbit coupling brings. The real moments on neptunium, and their order, may be quite different, or they may vanish.", "r²SCAN can give a metal moments that are too large, or that the real one lacks, and can choose the wrong order."], "caution": "Some of these results are doubtful; see the notes after them.", "values": {"band_gap_eV": 2.21, "gap_type": "direct", "valence_top_at": "A", "conduction_bottom_at": "A", "least_direct_gap_eV": 2.21, "band_gap_with_spin_orbit_eV": null, "sizes_of_the_largest_moments_within_atomic_spheres_μB": {"Np": 0.98}}, "structure": {"cell": {"a": 5.989, "c": 7.369}, "sites": [["K", "1a", 0, 0, 0], ["K", "2d", "1/3", "2/3", 0.346], ["Cd", "1b", 0, 0, 0.5], ["Np", "2d", "1/3", "2/3", 0.8329], ["O", "3e", 0.5, 0, 0], ["O", "6i", 0.1774, 0.8226, 0.6822]], "relaxed_in": "r²SCAN", "starting_structure": "a calculated one from the Alexandria database"}, "ground_state": {"method": "r²SCAN", "program": "dft", "energy_above_hull_meV_per_atom": 55, "band_gap_eV": 0.0, "band_gap_with_spin_orbit_eV": 0.0, "magnetic_order": "antiferromagnetic"}, "notes_on_the_results": {"notes": ["HSE06's run for the gap ends with other moments than the ground state's: the net moment per formula unit goes from 0.00 to 1.00 μB.", "The structure was relaxed as a metal's, since r²SCAN leaves it no gap.", "The remaining notes are on the crystal's structure and ground state.", "The ground state's Fermi level lies less than 0.1 eV above a gap of about 0.5 eV, with 1 electron between them for every 15 atoms, and less than 0.1 eV below a gap of about 1.4 eV, with 1 hole between them for every 15 atoms. r²SCAN puts the filled 5f levels of neptunium too high and the empty ones too low, which can close a gap. Such salts are usually insulators, so the real crystal may well have a gap."]}, "run_times": {"this_property": ["HSE06 single point with band energies, 2 runs (15 atoms, 100 k-points, bands at 4 k-points, spin-polarised): 7.4 to 19 min each on 16 vCPUs (Intel Xeon).", "HSE06 single point with band energies (15 atoms, 100 k-points, bands at 4 k-points, spin-polarised): 3.3 min on 32 vCPUs (Intel Xeon).", "PBEsol+U single point, 2 runs (15 atoms, 18 k-points, spin-polarised): 20 to 26 s each on 4 vCPUs (Intel Xeon).", "PBEsol+U search for the lowest filling of the orbitals (15 atoms, 18 k-points, spin-polarised, light settings): 19 s on 4 vCPUs (Intel Xeon).", "Together these used 9.0 vCPU-hours."]}}